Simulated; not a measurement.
{"formula": "Tb3WO6(BO3)", "space_group": "P6_3", "property": "point defect", "of": {"defect": "Mg on Tb's site"}, "method": {"name": "HSE06 supercell at one k-point, with the atoms held where r²SCAN left them after a search in PBEsol, and corrected for its size", "program": "VASP 6.6.1, with our DFT code for the band gap and the permittivities, and pydefect 0.10.1 for the correction", "known_error": "Only two deep acceptors' levels were checked, which were 0.06 and 0.13 eV deeper than measured; it binds localised holes less deeply than our study in r²SCAN, by up to 2 eV in the widest gaps."}, "notes": ["Charges from +3 to −1 were calculated, in a supercell of 84 atoms whose images lie 10.0 Å apart. There, at one mean-value k-point, away from Γ, VASP relaxed 15 defect structures with PBEsol, and then, with r²SCAN, the best at each charge that the defect held. A relaxation stops, often at its first step in the second functional, once it is predicted to gain under 4 meV more in the first or 8 meV in the second, and that gain is counted. One that runs out of steps may have up to 50 meV left. The size correction (after Kumagai and Oba) uses a static permittivity of 14.2 to 15.8 by axis.", "A real Tb ion may take a hole itself, and turn tetravalent, so a state or level that has holes on other atoms may not be real.", "This Mg has no valence electron left to give once the defect's charge is −1, so at +1 the further holes are on the host's atoms. Only the nearest neighbours are listed, so longer bonds may be left out.", "In such a compound of W, HSE06's gap may be too wide as well as too narrow, and the levels' depths err with it.", "The remaining notes are on the crystal's structure and ground state.", "Tb is calculated as trivalent, with its 4f electrons held in the core, so their moment and levels are left out. Its PAW file is pslibrary's, regenerated with an added f projector that was set by agreement with VASP.", "Tb's filled 4f level can really lie above the anions' bands, and narrow the gap greatly.", "The gap in r²SCAN is usually too narrow, unless a real 4f level lies inside it.", "The ground state's values with spin–orbit coupling are our DFT code's without it, plus the changes that VASP finds in r²SCAN, since our DFT code can't add it with our PAW files that hold 4f electrons in the core."], "caution": "Some of these results are doubtful; see the notes after them.", "values": {"host_band_gap_eV": 4.86, "stable_charges": [1, -1], "transition_levels": [{"charges": "+1/-1", "above_valence_band_eV": 1.25, "below_conduction_band_eV": 3.62}]}, "structure": {"cell": {"a": 8.478, "c": 5.363}, "sites": [["Tb", "6c", 0.0833, 0.358, 0], ["W", "2b", "1/3", "2/3", 0.458], ["B", "2a", 0, 0, 0.3368], ["O", "6c", 0.0523, 0.181, 0.3462], ["O", "6c", 0.1337, 0.619, 0.2245], ["O", "6c", 0.1977, 0.7315, 0.6653]], "relaxed_in": "r²SCAN", "starting_structure": "a calculated one from the Materials Project"}, "ground_state": {"method": "r²SCAN", "program": "our DFT code", "energy_above_hull_meV_per_atom": 3, "magnetic_order_without_4f_moments": "none"}, "notes_on_the_results": {"notes": ["VASP then ran HSE06 on three of the defect's structures and on the perfect cell, with the atoms held. Those are the states that were stable in r²SCAN or might become so, and the hybrid hasn't tested any other charge. The valence-band top is the perfect cell's highest level, moved by r²SCAN's step from its k-point to the true top, and the gap of 4.9 eV is HSE06's by our DFT code. These values leave out spin–orbit coupling, which narrows the ground state's gap by 0.06 eV. The 4f electrons of Tb are held in the core, so any band edge, level or trapping that they would bring is left out.", "As the Fermi level rises through the gap, the defect's charge goes from +1 to −1. (+1/−1) lies 1.25 eV above the valence-band top and 3.62 eV below the conduction-band bottom. It takes more than one electron at once (negative U), and there the charge 0 lies 0.55 eV higher.", "Counting from the valence-band top, the study from r²SCAN's energies, in the same gap, has (+1/0) at 1.04 eV; (0/−1) at 1.22 eV. That study's energy at a charge of 0 isn't plain r²SCAN's, whose self-interaction tends to spread a carrier. The trapped hole's energy is taken from its orbital, as calculated in the same structure without that carrier.", "At a charge of −1, it has 6 O at 2.03 to 2.37 Å, where Tb had 8 O at 2.26 to 2.60 Å (of which 2 O are now 2.91 to 3.09 Å away), and lies 0.3 Å off the site. At a charge of +1, it has 6 O at 1.97 to 2.36 Å, where Tb had 8 O at 2.26 to 2.60 Å (of which 2 O are now 2.80 to 3.12 Å away), and lies 0.4 Å off the site, and one O atom has moved 1.3 Å off its site, and two O have formed a bond of 1.48 Å.", "At a charge of +1, HSE06 leaves a force of 0.8 eV/Å, net of any in the perfect cell, on an atom, so that state might gain up to some tenths of an eV by relaxing. With self-interaction taken out, the study in r²SCAN traps a hole 1.22 eV from the valence-band top, at a charge of 0. Methods can differ by half an eV or more on such a carrier, even on one structure."]}, "run_times": {"this_property": ["Our DFT code, r²SCAN single point (28 atoms, 45 k-points): 21 s on 4 vCPUs (AMD EPYC).", "Our DFT code, HSE06 single point with band energies (28 atoms, 36 k-points, bands at 2 k-points): 3.3 min on 16 vCPUs (Intel Xeon).", "Our DFT code, r²SCAN single point with band energies (28 atoms, 96 k-points, bands at 4 k-points): 22 s on 4 vCPUs (Intel Xeon).", "Our DFT code, r²SCAN DFPT Γ-point phonons, permittivity and Born charges with their ground state (28 atoms, 45 k-points): 39 min on 4 vCPUs (AMD EPYC 9R45).", "pydefect, finite-size charge corrections, 27 runs: 2 to 4 s each on 4 vCPUs, summing to 76 s.", "Its runs, timed or not, include those on the perfect crystal, and the semilocal search for the defect's structures."]}}